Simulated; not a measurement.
{"formula": "Ni10SnP3", "space_group": "P-3m1", "property": "orbital make-up of the electronic states", "method": {"name": "r²SCAN, with Löwdin's projections of the states", "program": "our DFT code", "known_error": "In our tests on 61 crystals, our DFT code and VASP agreed within 0.05 eV on a centre and 1 point on a share nine times in ten, but another choice of orbitals often changes a share by 10 to 60% of itself, and typically moves a centre by 0.1 eV, or by 0.3 for an early metal's d and 0.7 for a metal's p."}, "notes": ["Our DFT code projects the states on free atoms' orbitals, made orthogonal by Löwdin's method, and our own script averages over energy, so counts and shares are approximate.", "A shell's centre is the mean energy of the middle 80% of its filled states, over all its element's atoms, and its marks are the means around their 10% and 90% points. Its count includes its share of the bonds, so a formally empty shell has one too.", "Energies are from the Fermi level, and states are counted down to −12 eV, or −17 for Sn 5s, Sn 5p and P 3p. A shell may have gaps between its marks, so its centre is a mean and needn't be a level. Weight in a distant band can pull a mark far out, and the centre too.", "Densities of states are of both spins, and are converged to about 5%, except beside narrow peaks and in dips. Those at the Fermi level are averaged over about 0.1 eV, so beside a steep edge they take in its tail.", "The rest of the states lies in shells that aren't named, such as most elements' outer s, or in no orbital, as between the atoms. Most metals' empty p shells aren't projected on, so their neighbours' counts and shares take in part of that weight.", "These states are calculated without spin–orbit coupling, which would split Sn 5p."], "structure": {"cell": {"a": 7.604, "c": 9.535}, "sites": [["Ni", "2c", 0, 0, 0.1195], ["Ni", "2d", "1/3", "2/3", 0.116], ["Ni", "2d", "1/3", "2/3", 0.5962], ["Ni", "6g", 0.3385, 0, 0], ["Ni", "6i", 0.1373, 0.8627, 0.6989], ["Ni", "6i", 0.1887, 0.8113, 0.4276], ["Ni", "6i", 0.4909, 0.5091, 0.2595], ["Sn", "1b", 0, 0, 0.5], ["Sn", "2d", "1/3", "2/3", 0.8609], ["P", "3f", 0.5, 0, 0.5], ["P", "6i", 0.1643, 0.8357, 0.1908]], "relaxed_in": "r²SCAN", "starting_structure": "a measured one from the Crystallography Open Database"}, "values": {"filled_shells": {"Ni 3d": {"electrons_per_atom": 8.9, "centre_eV": -2.31, "lower_mark_eV": -4.4, "upper_mark_eV": -0.9}, "Sn 5s": {"electrons_per_atom": 1.5, "centre_eV": -9.0, "lower_mark_eV": -10.1, "upper_mark_eV": -4.1}, "Sn 5p": {"electrons_per_atom": 3.1, "centre_eV": -4.6, "lower_mark_eV": -7.5, "upper_mark_eV": -2.1}, "P 3p": {"electrons_per_atom": 3.8, "centre_eV": -6.1, "lower_mark_eV": -7.8, "upper_mark_eV": -2.7}}, "states_at_the_fermi_level_per_eV_per_atom": 0.32, "mean_states_per_eV_per_atom_in_ranges_from_the_fermi_level": {"−1.5 to 0 eV": 1.22, "−0.3 to 0 eV": 0.32, "0 to 0.3 eV": 0.51, "0 to 1.5 eV": 0.4}, "shares_at_the_fermi_level_percent": {"Ni 3d": 72, "P 3p": 12, "Sn 5p": 7, "Sn 5s": 1, "the rest": 9}, "states_at_the_fermi_level_per_eV_per_atom_of_its_element": {"Ni 3d": 0.32, "Sn 5s": 0.032, "Sn 5p": 0.32, "P 3p": 0.17}}, "ground_state": {"method": "r²SCAN", "program": "our DFT code", "energy_above_hull_meV_per_atom": 0, "magnetic_order": "none"}, "notes_on_the_results": {"notes": ["Within 1.5 eV of the Fermi level the density of states, per eV and atom and averaged over about 0.1 eV, is highest (2.40) at the lower end of that range. Within 1.5 eV of the Fermi level it is lowest (0.25) at −0.10 eV."]}, "run_times": {"this_property": ["Our DFT code, r²SCAN single point with density of states (42 atoms, 144 k-points, 700-point k-mesh for the density of states): 4.8 min on 16 vCPUs (AMD EPYC)."]}}